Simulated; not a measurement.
{"formula": "SrLaNi2Ge4", "space_group": "Amm2", "property": "orbital make-up of the electronic states", "method": {"name": "r²SCAN, with Löwdin's projections of the states", "program": "our DFT code", "known_error": "In our tests on 61 crystals, our DFT code and VASP agreed within 0.05 eV on a centre and 1 point on a share nine times in ten, but another choice of orbitals often changes a share by 10 to 60% of itself, and typically moves a centre by 0.1 eV, or by 0.3 for an early metal's d and 0.7 for a metal's p."}, "notes": ["Our DFT code projects the states on free atoms' orbitals, made orthogonal by Löwdin's method, and our own script averages over energy, so counts and shares are approximate.", "A shell's centre is the mean energy of the middle 80% of its filled states, over all its element's atoms, and its marks are the means around their 10% and 90% points. Its count includes its share of the bonds, so a formally empty shell has one too.", "Energies are from the Fermi level, and states are counted down to −12 eV, or −17 for La 5d, Ge 4s and Ge 4p. A shell may have gaps between its marks, so its centre is a mean and needn't be a level. Weight in a distant band can pull a mark far out, and the centre too.", "Densities of states are of both spins, and are converged to about 5%, except beside narrow peaks and in dips. Those at the Fermi level are averaged over about 0.1 eV, so beside a steep edge they take in its tail.", "The rest of the states lies in shells that aren't named, such as most elements' outer s, or in no orbital, as between the atoms. Most metals' empty p shells aren't projected on, so their neighbours' counts and shares take in part of that weight.", "The empty d shell of Sr is projected on for the shares, and not for the counts.", "The d shells of Sr and La are wide enough to take in part of the neighbours' states, so their weight in the filled states and at the Fermi level can be too high.", "The f shell of La is empty in the free atom, so its count is mixed in from other states, and its weight in the filled states and at the Fermi level depends much on the projection."], "values": {"filled_shells": {"La 5d": {"electrons_per_atom": 2.2, "centre_eV": -2.69, "lower_mark_eV": -8.6, "upper_mark_eV": -0.4}, "La 4f": {"electrons_per_atom": 0.2, "centre_eV": -1.78, "lower_mark_eV": -5.6, "upper_mark_eV": -0.2}, "Ni 3d": {"electrons_per_atom": 8.9, "centre_eV": -2.07, "lower_mark_eV": -3.3, "upper_mark_eV": -1.0}, "Ge 4s": {"electrons_per_atom": 1.5, "centre_eV": -8.65, "lower_mark_eV": -10.6, "upper_mark_eV": -4.2}, "Ge 4p": {"electrons_per_atom": 3.0, "centre_eV": -2.89, "lower_mark_eV": -6.7, "upper_mark_eV": -0.7}}, "states_at_the_fermi_level_per_eV_per_atom": 0.43, "mean_states_per_eV_per_atom_in_ranges_from_the_fermi_level": {"−1.5 to 0 eV": 0.7, "−0.3 to 0 eV": 0.49, "0 to 0.3 eV": 0.41, "0 to 1.5 eV": 0.35}, "shares_at_the_fermi_level_percent": {"Ge 4p": 33, "Ni 3d": 32, "La 5d": 14, "Sr 4d": 8, "Ge 4s": 5, "La 4f": 2, "the rest": 5}, "states_at_the_fermi_level_per_eV_per_atom_of_its_element": {"Sr 4d": 0.28, "La 5d": 0.48, "La 4f": 0.079, "Ni 3d": 0.55, "Ge 4s": 0.046, "Ge 4p": 0.28}}, "structure": {"cell": {"a": 4.209, "b": 4.35, "c": 17.049}, "sites": [["Sr", "2a", 0, 0, 0], ["La", "2b", 0.5, 0, 0.2172], ["Ni", "2a", 0, 0, 0.7883], ["Ni", "2b", 0.5, 0, 0.4233], ["Ge", "2a", 0, 0, 0.3576], ["Ge", "2a", 0, 0, 0.6507], ["Ge", "2b", 0.5, 0, 0.5641], ["Ge", "2b", 0.5, 0, 0.8566]], "relaxed_in": "r²SCAN", "starting_structure": "a calculated one from the Open Quantum Materials Database"}, "ground_state": {"method": "r²SCAN", "program": "our DFT code", "energy_above_hull_meV_per_atom": 1, "magnetic_order": "none"}, "notes_on_the_results": {"notes": ["Within 1.5 eV of the Fermi level the density of states, per eV and atom and averaged over about 0.1 eV, is highest (1.16) at the lower end of that range. Within 1.5 eV of the Fermi level it is lowest (0.26) at +1.05 eV."]}, "run_times": {"this_property": ["Our DFT code, r²SCAN single point with density of states, 2 runs (8 atoms, 9×9×9 k-mesh, 16×16×16 k-mesh for the density of states): 73 to 84 s each on 16 vCPUs (AMD EPYC).", "Of these, the runs added for the analysis of the shells (methods run: r²SCAN) used 19 vCPU-minutes.", "Of these, the runs added for the analysis of the Fermi level (methods run: r²SCAN) used 22 vCPU-minutes.", "A calculation may also rest on runs that weren't added for it."]}}